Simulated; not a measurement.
{"formula": "CuNi(SO4)2", "space_group": "P2_1/c", "property": "orbital make-up of the electronic states", "method": {"name": "r²SCAN+U (U = 3 eV on Cu and 2.4 eV on Ni), with Löwdin's projections of the states", "program": "our DFT code", "known_error": "In our tests on eleven compounds of Cr to Ni, VASP's U, which acts on other orbitals than our DFT code's, gave the d states 1 to 9 points more of the valence edge, in one made the lowest empty state another band's, and moved the d states' centre up by up to 0.4 eV and the anion's p down by up to 0.6 in the five where those were compared, while another choice of orbitals often changes a share by 10 to 60% of itself."}, "notes": ["Our DFT code projects the states on free atoms' orbitals, made orthogonal by Löwdin's method, and our own script averages over energy, so counts and shares are approximate.", "A shell's centre is the mean energy of the middle 80% of its filled states, over all its element's atoms, and its marks are the means around their 10% and 90% points. Its count includes its share of the bonds, so a formally empty shell has one too.", "What a shell has below the lowest energy that is counted, as in the 2s bands of N, O and F, is left out, so its count can be short.", "Energies are from the valence-band top, and states are counted down to −12 eV. A shell may have gaps between its marks, so its centre is a mean and needn't be a level. Weight in a distant band can pull a mark far out, and the centre too.", "The U lowers the filled states of the shell that it acts on and raises the empty ones, so these figures depend on its size.", "The shares of the highest filled and the lowest empty state are means over any states that are degenerate with them. Those within 0.3 eV can differ, since a flatter band nearby can outweigh that state.", "The rest of the states lies in shells that aren't named, such as most elements' outer s, or in no orbital, as between the atoms. Most metals' empty p shells aren't projected on, so their neighbours' counts and shares take in part of that weight.", "The remaining notes are on the crystal's structure and ground state.", "In our tests on ten oxides and oxychlorides of divalent Cu, the gap in r²SCAN with a U missed measured ones by 0.4 eV on average, and was from 1.0 too narrow to 0.4 too wide.", "r²SCAN+U can choose the wrong magnetic order, or give one to a crystal that really has none.", "Where Cu is beyond divalent, the gap and the moments can be false: r²SCAN with a U gave both to LaCuO₃, whose films are paramagnetic metals (Wang et al., arXiv:2504.07369, 2025)."], "caution": "The crystal's structure or ground state is in some doubt; see the notes after the results.", "structure": {"cell": {"a": 4.821, "b": 8.432, "c": 7.878, "beta": 122.42}, "sites": [["Cu", "2a", 0, 0, 0], ["Ni", "2d", 0.5, 0, 0.5], ["S", "4e", 0.1924, 0.1819, 0.7276], ["O", "4e", 0.1218, 0.6371, 0.951], ["O", "4e", 0.1906, 0.1385, 0.2446], ["O", "4e", 0.244, 0.1194, 0.9167], ["O", "4e", 0.4705, 0.1328, 0.7118]], "relaxed_in": "r²SCAN+U (U = 3 eV on Cu and 2.4 eV on Ni)", "starting_structure": "a guess, made by putting other elements into another crystal's structure, and relaxing or resizing it with learned potentials"}, "values": {"filled_shells": {"Cu 3d": {"electrons_per_atom": 9.2, "centre_eV": -3.35, "lower_mark_eV": -5.6, "upper_mark_eV": -1.6}, "Ni 3d": {"electrons_per_atom": 8.2, "centre_eV": -2.38, "lower_mark_eV": -5.0, "upper_mark_eV": -0.8}, "S 3p": {"electrons_per_atom": 1.2, "centre_eV": -6.52, "lower_mark_eV": -7.7, "upper_mark_eV": -3.2}, "O 2p": {"electrons_per_atom": 4.9, "centre_eV": -3.33, "lower_mark_eV": -7.6, "upper_mark_eV": -0.5}}, "shares_within_0.3_eV_of_the_valence_band_top_percent": {"O 2p": 79, "Ni 3d": 15, "Cu 3d": 4, "the rest": 1}, "shares_within_0.3_eV_of_the_conduction_band_bottom_percent": {"Cu 3d": 70, "O 2p": 22, "S 3p": 1, "the rest": 6}, "shares_of_the_highest_filled_state_percent": {"O 2p": 78, "Ni 3d": 11, "Cu 3d": 9, "the rest": 2}, "shares_of_the_lowest_empty_state_percent": {"Cu 3d": 72, "O 2p": 20, "S 3p": 1, "the rest": 7}}, "ground_state": {"method": "r²SCAN+U", "program": "our DFT code", "energy_above_hull_meV_per_atom": 0, "magnetic_order": "antiferromagnetic"}, "notes_on_the_results": {"notes": ["The remaining notes are on the crystal's structure and ground state.", "The electrons with a U may settle in several states, and this is the lowest that a search found in this cell."]}, "run_times": {"this_property": ["Our DFT code, r²SCAN+U single point with density of states (24 atoms, 60 k-points, 756-point k-mesh for the density of states, spin-polarised): 4.0 min on 16 vCPUs (AMD EPYC)."]}}